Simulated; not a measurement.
{"formula": "TbBS3", "space_group": "Pna2_1", "property": "elastic stiffness", "method": {"name": "r²SCAN, from the stresses under strains of about 1% with the atoms relaxed, at 0 K", "program": "our DFT code", "known_error": "In our tests of r²SCAN on semiconductors and insulators without moments, the bulk modulus was typically 6% from the measured one (167 crystals), and the shear modulus 4%, mostly too high (57)."}, "notes": ["The constants are the independent ones, in Voigt's notation, with x along a and y in the plane of a and b.", "The first three moduli are a polycrystal's, as Hill's means of Reuss's and Voigt's bounds, and they give the sound speeds and the Debye temperature. The hydrostatic bulk modulus is a single crystal's, in the limit of zero pressure. The minimum conductivity is Cahill's estimate of what vibrations alone would carry in the same solid fully disordered, at high temperature, and isn't the crystal's.", "An elastically stable crystal can still have unstable vibrations.", "With 4f held in the core, any softening from those electrons' order or their response to a strain is left out. In our tests on 19 such crystals of trivalent lanthanides, eight of them elements, the bulk modulus was typically 4% from the measured one.", "The remaining notes are on the crystal's structure and ground state.", "Tb is calculated as trivalent, with its 4f electrons held in the core, so their moment and levels are left out. Its PAW file is pslibrary's, regenerated with an added f projector that was set by agreement with VASP.", "The gap in r²SCAN is usually too narrow, but the 4f levels that are left out, above all Pr's and Tb's, can really lie inside a wide gap, and make the real one narrower still."], "structure": {"cell": {"a": 7.192, "b": 6.145, "c": 8.729}, "sites": [["Tb", "4a", 0.1213, 0.0535, 0], ["B", "4a", 0.1419, 0.6022, 0.1679], ["S", "4a", 0.0088, 0.373, 0.5041], ["S", "4a", 0.1746, 0.8274, 0.3014], ["S", "4a", 0.2079, 0.8656, 0.6955]], "relaxed_in": "r²SCAN", "starting_structure": "a measured one from the Crystallography Open Database"}, "values": {"bulk_modulus_GPa": 61.9, "shear_modulus_GPa": 31.2, "young_modulus_GPa": 80.0, "poisson_ratio": 0.28, "elastically_stable": true, "elastic_constants_GPa": {"C11": 96.8, "C12": 50.0, "C13": 49.3, "C22": 74.6, "C23": 45.6, "C33": 103, "C44": 42.8, "C55": 41.5, "C66": 38.0}, "density_g_per_cm3": 4.58, "hydrostatic_bulk_modulus_GPa": 61.2, "bulk_modulus_bounds_GPa": [61.2, 62.7], "shear_modulus_bounds_GPa": [29.2, 33.1], "universal_anisotropy_index": 0.69, "bulk_over_shear_modulus": 1.99, "young_moduli_along_x_y_z_GPa": [58.6, 43.6, 69.8], "linear_compressibilities_along_x_y_z_per_TPa": [3.98, 8.19, 4.17], "longitudinal_sound_speed_km_per_s": 4.75, "transverse_sound_speed_km_per_s": 2.61, "mean_sound_speed_km_per_s": 2.91, "debye_temperature_K": 323, "minimum_lattice_thermal_conductivity_W_per_m_K": 0.77}, "ground_state": {"method": "r²SCAN", "program": "our DFT code", "energy_above_hull_meV_per_atom": 15, "magnetic_order_without_4f_moments": "none"}, "run_times": {"this_property": ["Our DFT code, r²SCAN relaxation in a fixed cell for the elastic constants, 7 runs (20 atoms, 48 k-points): from 10 s (1 step) to 35 s (6 steps) on 16 vCPUs (AMD EPYC), summing to 3.1 min."]}}